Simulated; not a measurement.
{"material": "amorphous Sc₀.₈Al₀.₂O₁.₅ on Ge", "family": "amorphous insulators on silicon, germanium and other cubic channels", "design": {"channel": "Ge", "host": "Sc", "guest": "Al", "share": 0.2, "nitrogen": 0}, "what": "one cell of amorphous Sc₀.₈Al₀.₂O₁.₅", "formula": "Al9Sc35O66", "method": "Quenched from the melt with the learned potential PET-MAD, which also gave the vibrations, and relaxed with its cell in r²SCAN (our DFT code). The gap with vibrations is from one snapshot, so its difference from the gap at rest is noisy. A gap is at Γ. It passes over one filled level for every 20 anions, and up to as many empty ones that are spread over fewer than ten atoms. Our DFT code is version 0.2.0, and VASP is version 6.6.1, in our patched build r10. PET-MAD gives forces in two ways, as the gradient of its energy and by a quicker direct prediction, which needn't agree with it. This cell was quenched with the gradient, and the glasses in the method's own check against measurements with the direct forces. The optical permittivity is from r²SCAN in VASP.", "check_against_measurements": {"summary": "This method failed its check, against internal photoemission from one group on 12 channels and photoemission from seven groups on silicon. Between channels, a change in the insulator's conduction edge over the channel's valence edge was 0.68 eV off (root mean square), where 0.5 was allowed and predicting no change gives 0.70. A change of insulator was 0.69 eV off for electrons, against 0.64, and 0.87 for holes, against 0.92. Without silica, both were about twice as far off as predicting no change. Against internal photoemission, the conduction edges of insulators other than silica lay 0.5 eV too low on silicon, on average, and 0.5 eV too high on germanium. Barriers for holes were 0.7 eV too high on average, and Al₂O₃'s and HfO₂'s on silicon 0.9 to 2.3 eV too high. Nine of the alloy channels weren't compared, SiGe among them. The channel's gap, which the barrier for electrons subtracts, is unchecked, as are the density, the permittivity and the bonds.", "properties": {}}, "caveats": ["By our own rule, a cell is partly crystallised if its cations' strongest Bragg peak is over half a perfect crystal's. Glassy ones have 0.15 to 0.4 of it, and some lie between.", "The hybrid's gaps of these glasses can miss those of real films by about 2 eV either way. Silica's is 9.9 eV against a measured 8.9 (Afanas'ev and Stesmans, 2000)."], "quench_ps": 13.8, "partly_crystallised": false, "density_g_cm3": 3.597, "optical_permittivity_zz": 3.962, "gap_ev": {"r2scan": 4.465, "hse06": 5.703, "dielectric_dependent_pbe0": 6.486, "dielectric_dependent_pbe0_with_vibrations": 6.068}, "cations": {"Al": {"anions_around": 4.444, "median_bond_angstrom": 1.788}, "Sc": {"anions_around": 5.943, "median_bond_angstrom": 2.11}}, "largest_force_left_ev_angstrom": 0.056, "structure_from_learned_potential": {"lattice_angstrom": [[11.011, 0.0, 0.0], [0.0, 11.011, 0.0], [0.0, 0.0, 11.011]], "sites_fractional": [["O", 0.0804, 0.3408, 0.0334], ["Sc", 0.3891, 0.0168, 0.2], ["O", 0.4322, 0.6504, 0.2876], ["O", 0.1316, 0.7697, 0.8543], ["O", 0.9099, 0.1547, 0.2711], ["Sc", 0.712, 0.2597, 0.3472], ["Sc", 0.1804, 0.4681, 0.3548], ["Sc", 0.2946, 0.6645, 0.8758], ["Sc", 0.2166, 0.8126, 0.6587], ["O", 0.6376, 0.6492, 0.0075], ["Sc", 0.4974, 0.5138, 0.4033], ["O", 0.5962, 0.1793, 0.5024], ["O", 0.7376, 0.3826, 0.672], ["O", 0.0011, 0.0272, 0.4476], ["O", 0.4797, 0.9227, 0.5821], ["O", 0.8477, 0.8787, 0.883], ["Sc", 0.8424, 0.4726, 0.7992], ["O", 0.6024, 0.8484, 0.8357], ["Sc", 0.6126, 0.9937, 0.4408], ["O", 0.0254, 0.8146, 0.6363], ["Al", 0.2142, 0.2069, 0.2786], ["Sc", 0.9455, 0.2852, 0.1531], ["Sc", 0.3385, 0.5053, 0.6326], ["O", 0.3666, 0.2249, 0.2455], ["O", 0.2149, 0.3765, 0.6793], ["O", 0.3925, 0.1778, 0.6224], ["O", 0.3812, 0.725, 0.029], ["Sc", 0.0381, 0.6344, 0.5431], ["O", 0.2407, 0.8476, 0.4847], ["O", 0.3409, 0.3201, 0.034], ["Sc", 0.9979, 0.7104, 0.2579], ["Al", 0.8794, 0.0161, 0.9985], ["O", 0.1202, 0.7436, 0.1082], ["O", 0.2107, 0.1668, 0.4364], ["O", 0.1822, 0.1912, 0.8491], ["Sc", 0.2047, 0.1889, 0.6552], ["O", 0.7916, 0.365, 0.2039], ["Al", 0.6545, 0.5082, 0.6166], ["O", 0.8784, 0.6193, 0.8979], ["O", 0.6709, 0.5728, 0.4739], ["Al", 0.3937, 0.0201, 0.6765], ["O", 0.4292, 0.0321, 0.3777], ["O", 0.7046, 0.655, 0.2357], ["O", 0.5157, 0.3068, 0.848], ["Sc", 0.4048, 0.8036, 0.4166], ["Sc", 0.1648, 0.9696, 0.382], ["Al", 0.0425, 0.2471, 0.9096], ["Al", 0.0588, 0.4002, 0.6458], ["O", 0.4535, 0.0499, 0.8229], ["O", 0.095, 0.3106, 0.278], ["O", 0.5396, 0.4524, 0.0953], ["Sc", 0.6633, 0.2369, 0.929], ["O", 0.2059, 0.6317, 0.6343], ["Sc", 0.5454, 0.4886, 0.92], ["Sc", 0.4439, 0.8948, 0.9314], ["O", 0.8942, 0.0291, 0.6978], ["O", 0.516, 0.4284, 0.5923], ["O", 0.1826, 0.5406, 0.9486], ["Sc", 0.0362, 0.6423, 0.9799], ["O", 0.6679, 0.6114, 0.7408], ["O", 0.3177, 0.0095, 0.0199], ["O", 0.5428, 0.3478, 0.3197], ["O", 0.373, 0.8073, 0.7748], ["Sc", 0.3528, 0.1742, 0.9245], ["Al", 0.9003, 0.9937, 0.2897], ["O", 0.0345, 0.2376, 0.6086], ["O", 0.3338, 0.4371, 0.4445], ["O", 0.8345, 0.2477, 0.4837], ["O", 0.7287, 0.4122, 0.9409], ["O", 0.2325, 0.0031, 0.6826], ["Sc", 0.728, 0.7296, 0.3969], ["O", 0.7238, 0.0606, 0.955], ["Al", 0.2178, 0.42, 0.0471], ["Sc", 0.2764, 0.6771, 0.1851], ["O", 0.8295, 0.9637, 0.1422], ["O", 0.0368, 0.9799, 0.973], ["Sc", 0.0132, 0.9016, 0.8062], ["O", 0.5301, 0.9096, 0.1072], ["O", 0.1908, 0.0666, 0.215], ["O", 0.0311, 0.8977, 0.2581], ["Sc", 0.7231, 0.9815, 0.7737], ["Sc", 0.5521, 0.7268, 0.1635], ["O", 0.5473, 0.1875, 0.0752], ["O", 0.6947, 0.1633, 0.7491], ["Sc", 0.5602, 0.2638, 0.6695], ["O", 0.9683, 0.5318, 0.6777], ["Sc", 0.7339, 0.7244, 0.8788], ["O", 0.9205, 0.1792, 0.9969], ["O", 0.4486, 0.6686, 0.5429], ["O", 0.5764, 0.831, 0.3517], ["O", 0.0579, 0.4475, 0.4868], ["O", 0.9577, 0.326, 0.7959], ["Sc", 0.6583, 0.0349, 0.126], ["Sc", 0.8521, 0.2189, 0.6609], ["Sc", 0.538, 0.771, 0.673], ["Sc", 0.0044, 0.2179, 0.4279], ["O", 0.7134, 0.8695, 0.6119], ["Al", 0.4718, 0.3174, 0.1527], ["O", 0.1395, 0.645, 0.346], ["Sc", 0.1517, 0.9265, 0.0985], ["O", 0.4121, 0.5495, 0.8043], ["O", 0.6544, 0.1007, 0.2896], ["O", 0.2478, 0.495, 0.1833], ["Sc", 0.4294, 0.213, 0.4281], ["Sc", 0.7548, 0.523, 0.1138], ["O", 0.9328, 0.589, 0.1344], ["O", 0.7919, 0.9269, 0.3913], ["Sc", 0.893, 0.9085, 0.5477], ["O", 0.3001, 0.8615, 0.2464], ["O", 0.9112, 0.719, 0.4305]]}, "structure_after_r2scan": {"lattice_angstrom": [[11.072, -0.1, -0.033], [-0.1, 10.864, -0.038], [-0.033, -0.038, 11.026]], "sites_fractional": [["O", 0.0842, 0.3354, 0.0352], ["Sc", 0.3888, 0.0207, 0.1988], ["O", 0.4305, 0.6509, 0.2865], ["O", 0.1307, 0.7707, 0.8571], ["O", 0.915, 0.1547, 0.2698], ["Sc", 0.7107, 0.2656, 0.3495], ["Sc", 0.1822, 0.4685, 0.3572], ["Sc", 0.2934, 0.664, 0.8728], ["Sc", 0.2156, 0.8132, 0.6588], ["O", 0.6375, 0.6501, 0.0063], ["Sc", 0.4958, 0.5172, 0.4038], ["O", 0.595, 0.1828, 0.5029], ["O", 0.7371, 0.3826, 0.6696], ["O", 0.0026, 0.0262, 0.4466], ["O", 0.4808, 0.9244, 0.5828], ["O", 0.8481, 0.8811, 0.8812], ["Sc", 0.842, 0.4728, 0.7984], ["O", 0.6017, 0.8482, 0.8344], ["Sc", 0.614, 0.9966, 0.441], ["O", 0.0264, 0.8139, 0.6375], ["Al", 0.2142, 0.2081, 0.2792], ["Sc", 0.946, 0.2871, 0.1529], ["Sc", 0.3401, 0.505, 0.6321], ["O", 0.3657, 0.2267, 0.2454], ["O", 0.2153, 0.3765, 0.6805], ["O", 0.3921, 0.1789, 0.6223], ["O", 0.3805, 0.723, 0.0274], ["Sc", 0.0376, 0.6336, 0.541], ["O", 0.2415, 0.8495, 0.4855], ["O", 0.3443, 0.3225, 0.0333], ["Sc", 0.9968, 0.7066, 0.2578], ["Al", 0.8763, 0.0142, 0.9988], ["O", 0.1191, 0.7409, 0.1096], ["O", 0.2117, 0.167, 0.4363], ["O", 0.179, 0.1895, 0.848], ["Sc", 0.2044, 0.1879, 0.6527], ["O", 0.7904, 0.3631, 0.2041], ["Al", 0.6551, 0.5082, 0.6153], ["O", 0.8776, 0.621, 0.8989], ["O", 0.669, 0.5733, 0.4733], ["Al", 0.3941, 0.0203, 0.6769], ["O", 0.4309, 0.0323, 0.3765], ["O", 0.7063, 0.657, 0.234], ["O", 0.5153, 0.3061, 0.8492], ["Sc", 0.4035, 0.8073, 0.4147], ["Sc", 0.1638, 0.9688, 0.3804], ["Al", 0.0412, 0.2446, 0.9096], ["Al", 0.0603, 0.4001, 0.6485], ["O", 0.4542, 0.0522, 0.823], ["O", 0.0967, 0.3119, 0.2787], ["O", 0.5424, 0.4556, 0.0983], ["Sc", 0.6614, 0.234, 0.9298], ["O", 0.2065, 0.6302, 0.634], ["Sc", 0.5435, 0.488, 0.9212], ["Sc", 0.4463, 0.8957, 0.9311], ["O", 0.8945, 0.0296, 0.697], ["O", 0.5158, 0.4281, 0.5932], ["O", 0.1832, 0.5384, 0.9491], ["Sc", 0.0371, 0.6391, 0.9795], ["O", 0.6684, 0.6125, 0.7391], ["O", 0.3179, 0.0092, 0.0186], ["O", 0.5429, 0.3501, 0.3202], ["O", 0.3722, 0.8088, 0.7735], ["Sc", 0.3502, 0.1745, 0.9224], ["Al", 0.9011, 0.9927, 0.2889], ["O", 0.034, 0.235, 0.6104], ["O", 0.3353, 0.4316, 0.445], ["O", 0.8359, 0.2469, 0.4829], ["O", 0.727, 0.4121, 0.94], ["O", 0.2339, 0.0033, 0.6854], ["Sc", 0.7281, 0.7322, 0.3965], ["O", 0.7201, 0.0571, 0.9563], ["Al", 0.2199, 0.4186, 0.0481], ["Sc", 0.2769, 0.6778, 0.1814], ["O", 0.8279, 0.9619, 0.1424], ["O", 0.0345, 0.982, 0.9757], ["Sc", 0.0147, 0.9034, 0.8074], ["O", 0.5279, 0.909, 0.1091], ["O", 0.1922, 0.0662, 0.2147], ["O", 0.0295, 0.896, 0.2559], ["Sc", 0.7241, 0.981, 0.7717], ["Sc", 0.5528, 0.7246, 0.1627], ["O", 0.5468, 0.1867, 0.0787], ["O", 0.6954, 0.1633, 0.7501], ["Sc", 0.5607, 0.2632, 0.6708], ["O", 0.9691, 0.5314, 0.6774], ["Sc", 0.7334, 0.7249, 0.878], ["O", 0.916, 0.1797, 0.9953], ["O", 0.4459, 0.6673, 0.5402], ["O", 0.5766, 0.8314, 0.3528], ["O", 0.0591, 0.442, 0.4882], ["O", 0.9584, 0.3272, 0.7973], ["Sc", 0.6588, 0.0346, 0.1286], ["Sc", 0.8525, 0.2187, 0.6598], ["Sc", 0.5364, 0.7703, 0.6721], ["Sc", 0.0054, 0.222, 0.4283], ["O", 0.7131, 0.8678, 0.6103], ["Al", 0.4737, 0.3185, 0.1545], ["O", 0.1359, 0.6443, 0.3496], ["Sc", 0.1511, 0.9262, 0.0968], ["O", 0.4141, 0.552, 0.8033], ["O", 0.6579, 0.1027, 0.2918], ["O", 0.2478, 0.494, 0.1852], ["Sc", 0.4277, 0.2169, 0.4299], ["Sc", 0.7535, 0.5211, 0.1124], ["O", 0.9342, 0.5811, 0.1331], ["O", 0.7925, 0.9278, 0.3915], ["Sc", 0.8952, 0.9079, 0.5471], ["O", 0.2984, 0.8613, 0.2467], ["O", 0.9111, 0.7194, 0.4304]]}, "run_times": ["r²SCAN and HSE06 on the channel's crystal in our DFT code (8 atoms): 44 s on 16 vCPUs (Intel Xeon).", "melt and quench of the insulator on the channel with PET-MAD, 10 runs (239 atoms): 478 to 1,425 s each on 16 vCPUs (AMD EPYC, Intel Xeon).", "r²SCAN relaxation of the stack in our DFT code, 10 runs (239 atoms): 214 to 675 s each on 16 vCPUs (AMD EPYC, Intel Xeon).", "melt, quench and vibrations of the glass with PET-MAD, on its energy's gradient, 6 runs (110 atoms): 2,398 to 2,670 s each on 4 vCPUs (Intel Xeon).", "r²SCAN relaxation of the glass in our DFT code, 6 runs (110 atoms): 68 to 309 s each on 16 vCPUs (AMD EPYC, Intel Xeon).", "levels of the glass in our DFT code, once with HSE06 and twice with dielectric-dependent PBE0, 6 runs (110 atoms): 219 to 771 s each on 16 vCPUs (AMD EPYC, Intel Xeon)."]}